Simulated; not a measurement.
{"formula": "Y2NiSn2", "space_group": "C2/m", "property": "plasma frequency and Fermi velocity", "method": {"name": "r²SCAN", "program": "The DFT code and BoltzTraP2 26.3.1", "known_error": "In our tests on 28 metals, its plasma frequencies missed the measured ones by 13% in the median and were mostly too high, most of all in the magnets Fe and FeSn, at 1.7 and 2.6 times the measured."}, "notes": ["BoltzTraP2 interpolated the bands from 707 irreducible k-points. The sums over the Fermi surface are at 300 K, without spin–orbit coupling. The plasma frequency is Drude's, unscreened. All electrons are taken to have one mean free path λ, which isn't calculated. Correlations that make electrons heavier are left out.", "These are the figures of the magnetic order that is given, and can change much with that order."], "caution": "The crystal's structure or ground state is in some doubt; see the notes after the results.", "structure": {"cell": {"a": 10.884, "b": 4.447, "c": 10.801, "beta": 117.31}, "sites": [["Y", "4i", 0.0021, 0, 0.3324], ["Y", "4i", 0.1855, 0, 0.1116], ["Ni", "4i", 0.2782, 0, 0.6588], ["Sn", "4i", 0.3396, 0, 0.4397], ["Sn", "4i", 0.4804, 0, 0.1258]], "relaxed_in": "r²SCAN", "starting_structure": "a calculated one from the Alexandria database"}, "values": {"plasma_frequency_eV": 2.57, "rms_fermi_velocity_1e5_m_per_s": 3.05, "resistivity_times_mean_free_path_1e-16_ohm_m2": 25.6, "lowest_plasma_frequency_eV": 2.22, "highest_plasma_frequency_eV": 2.8, "resistivity_times_mean_free_path_along_best_axis_1e-16_ohm_m2": 22.7, "resistivity_times_mean_free_path_along_worst_axis_1e-16_ohm_m2": 33.2, "spin_polarisation_of_current_percent": 15}, "ground_state": {"method": "r²SCAN", "program": "dft", "energy_above_hull_meV_per_atom": 19, "magnetic_order": "ferromagnetic", "kind_of_order_is_decided_in_this_method": false}, "notes_on_the_results": {"notes": ["The plasma frequency is 2.80 eV along b, 2.66 at 20° from a and 2.22 at 20° from the normal to the ab plane, with a root mean square of 2.57.", "The resistivity times λ is 22.7 × 10⁻¹⁶ Ω m² at 7° from [10−1], 23.2 along b and 33.2 at 7° from [101], with a harmonic mean of 25.6.", "The mean plasma frequency is 1.95 eV for the majority spin and 1.67 eV for the minority spin, which add in squares. In these sums the two spins have 0.48 and 0.15 states per eV and atom, with root-mean-square velocities of 2.65 and 4.11 × 10⁵ m/s. With one relaxation time, the current's spin polarisation is 15%, in favour of the majority spin.", "The remaining notes are on the crystal's structure and ground state.", "The magnetic order is undecided, since the lowest states are too close to rank with confidence. DFT often gives a metal weak moments that the real one lacks, so this one's may not be real."]}, "run_times": {"this_property": ["r²SCAN single point with band energies, 5 runs (10 atoms, 512 k-points, spin-polarised): from 49 s (bands at 112 k-points) to 69 s (bands at 707 k-points) on 16 vCPUs (AMD EPYC), summing to 4.9 min.", "BoltzTraP2, band interpolation and Boltzmann transport, 3 runs (10 atoms, 13 bands): from 4 s (112 irreducible k-points) to 6 s (707 irreducible k-points) on 4 vCPUs (AMD EPYC), summing to 14 s.", "Together these used 80 vCPU-minutes."]}}